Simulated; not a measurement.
{"formula": "PbAs2I8", "space_group": "P-1", "property": "orbital make-up of the electronic states", "method": {"name": "r²SCAN+rVV10, with Löwdin's projections of the states", "program": "our DFT code", "known_error": "In our tests on 61 crystals, our DFT code and VASP agreed within 0.05 eV on a centre and 1 point on a share nine times in ten, but another choice of orbitals often changes a share by 10 to 60% of itself, and typically moves a centre by 0.1 eV, or by 0.3 for an early metal's d and 0.7 for a metal's p."}, "notes": ["Our DFT code projects the states on free atoms' orbitals, made orthogonal by Löwdin's method, and our own script averages over energy, so counts and shares are approximate.", "A shell's centre is the mean energy of the middle 80% of its filled states, over all its element's atoms, and its marks are the means around their 10% and 90% points. Its count includes its share of the bonds, so a formally empty shell has one too.", "Energies are from the valence-band top, and states are counted down to −17 eV. A shell may have gaps between its marks, so its centre is a mean and needn't be a level. Weight in a distant band can pull a mark far out, and the centre too.", "The shares of the highest filled and the lowest empty state are means over any states that are degenerate with them. Those within 0.3 eV can differ, since a flatter band nearby can outweigh that state.", "The rest of the states lies in shells that aren't named, such as most elements' outer s, or in no orbital, as between the atoms.", "These states are calculated without spin–orbit coupling, which would split I 5p and Pb 6p.", "The remaining notes are on the crystal's structure and ground state.", "Without spin–orbit coupling, the gap in r²SCAN+rVV10 of a compound of Pb, Bi or Po can be far wider than the real one, as it is in PbTe and Bi₂Te₃.", "With spin–orbit coupling a gap in r²SCAN+rVV10 is usually too narrow, so it needn't be nearer the real one than the gap without."], "caution": "The crystal's structure or ground state is in some doubt; see the notes after the results.", "values": {"filled_shells": {"Pb 6s": {"electrons_per_atom": 2.0, "centre_eV": -6.86, "lower_mark_eV": -8.7, "upper_mark_eV": -1.0}, "Pb 6p": {"electrons_per_atom": 1.6, "centre_eV": null, "lower_mark_eV": null, "upper_mark_eV": -1.4}, "As 4s": {"electrons_per_atom": 1.9, "centre_eV": -10.51, "lower_mark_eV": -13.8, "upper_mark_eV": -3.4}, "As 4p": {"electrons_per_atom": 2.8, "centre_eV": null, "lower_mark_eV": null, "upper_mark_eV": -2.0}, "I 5p": {"electrons_per_atom": 5.1, "centre_eV": -1.76, "lower_mark_eV": -4.0, "upper_mark_eV": -0.6}}, "shares_within_0.3_eV_of_the_valence_band_top_percent": {"I 5p": 85, "Pb 6s": 12, "As 4p": 2, "As 4s": 1, "the rest": 1}, "shares_within_0.3_eV_of_the_conduction_band_bottom_percent": {"As 4p": 51, "I 5p": 39, "As 4s": 2, "Pb 6p": 1, "the rest": 7}, "shares_of_the_highest_filled_state_percent": {"I 5p": 85, "Pb 6s": 13, "As 4p": 1, "the rest": 1}, "shares_of_the_lowest_empty_state_percent": {"As 4p": 52, "I 5p": 38, "As 4s": 2, "Pb 6p": 1, "the rest": 7}}, "structure": {"cell": {"a": 4.339, "b": 10.064, "c": 10.107, "alpha": 83.75, "beta": 91.23, "gamma": 89.16}, "sites": [["Pb", "1a", 0, 0, 0], ["As", "2i", 0.3928, 0.2685, 0.287], ["I", "2i", 0.0154, 0.054, 0.3092], ["I", "2i", 0.0138, 0.5399, 0.7827], ["I", "2i", 0.4501, 0.2855, 0.5393], ["I", "2i", 0.4839, 0.2326, 0.9446]], "relaxed_in": "r²SCAN+rVV10", "starting_structure": "a calculated one from the Alexandria database"}, "ground_state": {"method": "r²SCAN+rVV10", "program": "our DFT code", "energy_above_hull_meV_per_atom": 25, "magnetic_order": "none"}, "notes_on_the_results": {"notes": ["Part of Pb 6p lies far down, among the s bands, which pull its lower mark down to −11.7 eV, and can pull its centre too, which comes out at −3.36 eV, so neither is given as a value.", "Part of As 4p lies far down, among the s bands, which pull its lower mark down to −9.7 eV, and can pull its centre too, which comes out at −4.03 eV, so neither is given as a value.", "The remaining notes are on the crystal's structure and ground state.", "The crystal's relaxation moved far from the starting structure."]}, "run_times": {"this_property": ["Our DFT code, r²SCAN+rVV10 single point with density of states (11 atoms, 54 k-points, 468-point k-mesh for the density of states): 78 s on 16 vCPUs (Intel Xeon)."]}}